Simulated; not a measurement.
{"formula": "AgMnO2", "space_group": "Cmcm", "property": "relaxed structure and formation energy", "method": {"name": "r²SCAN+U (U = 1.7 eV on Mn)", "program": "dft", "known_error": "On oxides and halides with a U in our tests, it missed measured formation enthalpies by 0.03 eV per atom and volumes by 1% on average. Its competing phases and elements may have used any of our builds. Put on one zero, their energies agreed within 0.13 meV per atom in nine of ten, but about one magnetic run in fifty ended in another state."}, "notes": ["A learned potential took the relaxation's first steps, and DFT finished it. No distortion of lower symmetry was looked for, except any that an order of spins or orbitals brings, so the crystal may be unstable against one.", "The hull is built from a list of measured and predicted phases of these elements, in the same method. Most of those were relaxed by a learned potential and then loosely by DFT, which in a few left the potential's cell as it was.", "The energies of the metals with a U, and of O₂, F₂ and Cl₂, each have a shift that is fitted to measured formation enthalpies.", "The formation energy is relative to fcc Ag, Mn's fitted energy and O₂'s fitted energy.", "The relaxed crystal is itself among the listed phases, one from the Materials Project.", "Its gap is called direct or indirect in the zone of the magnetic cell, which is 4 times as large as the crystal's primitive cell and folds its bands.", "In our tests on oxides, the gap in r²SCAN with a U missed measured ones by 0.5 eV on average, and was about as often too wide as too narrow.", "r²SCAN+U can choose the wrong magnetic order, or give one to a crystal that really has none.", "With a U, an order of the d orbitals can distort a crystal far more than it really does."], "caution": "Some of these results are doubtful; see the notes after them.", "values": {"formation_energy_eV_per_atom": -1.402, "energy_above_hull_meV_per_atom": 0, "band_gap_eV": 0.99, "gap_is_direct": false, "least_direct_gap_eV": 1.14, "density_g_per_cm3": 6.41, "volume_Å3_per_atom": 12.62, "magnetic_order": "antiferromagnetic", "kind_of_order_is_decided_in_this_method": true, "net_moment_μB_per_formula_unit": 0.0, "dimensions_of_bonding": 3, "is_polar": false, "nearest_neighbours_Å": {"Mn–O": 1.93, "Ag–O": 2.08}, "neighbours": {"Ag": "2 O at 2.08 Å (177° apart) and 6 Ag (2 at 2.90 and 4 at 3.15 Å)", "Mn": "6 O (4 at 1.93 and 2 at 2.28 Å) [MnO₆ octahedron, uneven bonds, angles 83 to 97°]", "O": "3 Mn (2 at 1.93 and 1 at 2.28 Å) and 1 Ag at 2.08 Å"}, "shortest_distances_of_other_pairs_Å": {"Mn–Mn": 2.9, "Ag–Mn": 3.5}, "lowest_mixture_of_other_formulas": [{"formula": "AgMn4O8", "space_group": "I4/m", "share_of_atoms": 0.812, "formation_energy_eV_per_atom": -1.712, "structure_is_from": "OQMD"}, {"formula": "Ag", "share_of_atoms": 0.188}], "energy_above_that_mixture_meV_per_atom": -11}, "measured": ["Measured on AgMnO2 (C2/m): band gap 1.43 eV (powder, indirect optical transition)."], "structure": {"cell": {"a": 2.901, "b": 5.603, "c": 12.427}, "sites": [["Ag", "4c", 0, 0.3718, 0.25], ["Mn", "4a", 0, 0, 0], ["O", "8f", 0, 0.3632, 0.0823]], "relaxed_in": "r²SCAN+U (U = 1.7 eV on Mn)", "before_relaxation": {"source": "a calculated one from the Materials Project", "space_group": "P6_3/mmc", "cell": {"a": 3.128, "c": 12.474}, "sites": [["Ag", "2c", "1/3", "2/3", 0.25], ["Mn", "2a", 0, 0, 0], ["O", "4f", "1/3", "2/3", 0.0807]]}}, "notes_on_the_results": {"notes": ["The crystal's relaxation began in space group P6_3/mmc with 8 atoms in the primitive cell, and didn't keep that symmetry.", "Through its 6 O, Mn shares edges with 6 Mn. That count leaves out Ag.", "Another structure of this formula, one from the Materials Project in space group C2/m, lies 1 meV per atom below the crystal, which counts as a tie, and has nearly the same volume.", "Against the structure on which the magnetic orders were first compared, the lowest one's relaxation strains the crystal by up to 5.6% and shifts atoms by up to 0.20 Å.", "Occupations of the d shells' natural orbitals, out of 1 for each spin, with U = 1.7 eV on Mn: Mn, majority 1.00 × 2, 0.99, 0.98, 0.47 and minority 0.25, 0.14, 0.09, 0.07, 0.06.", "The electrons with a U may settle in several states, and this is the lowest that a search found in this cell. The orbitals with a U have less symmetry than the starting structure, and the atoms were free to follow."]}, "run_times": {"relaxation_and_ground_state": ["The learned potential PET-OMat, first guess at the structure, which DFT may not use (8 atoms): 14 s on 4 vCPUs (AMD EPYC).", "r²SCAN+U single point, 25 runs (spin-polarised): from 7 s (8 atoms, 128 k-points) to 28 s (16 atoms, 128 k-points, light settings) on 4 vCPUs (AMD EPYC), summing to 6.5 min.", "r²SCAN+U single point, 19 runs (spin-polarised): from 10 s (16 atoms, 216 k-points, light settings) to 81 s (32 atoms, 256 k-points) on 16 vCPUs (AMD EPYC), summing to 8.3 min.", "r²SCAN+U search for the lowest filling of the orbitals, 3 runs (spin-polarised, light settings): from 14 s (32 atoms, 8 k-points) to 28 s (8 atoms, 50 k-points) on 4 vCPUs (AMD EPYC), summing to 63 s.", "r²SCAN+U relaxation, 9 runs (spin-polarised): from 11 s (8 atoms, 432 k-points, 5 steps) to 95 s (32 atoms, 256 k-points, 2 steps) on 16 vCPUs (AMD EPYC), summing to 6.8 min.", "r²SCAN+U single point with band energies, 3 runs (32 atoms, 256 k-points, spin-polarised): from 58 s (bands at 24 k-points) to 2.0 min (bands at 95 k-points) on 16 vCPUs (AMD EPYC), summing to 4.0 min.", "Together these used 5.6 vCPU-hours."]}}